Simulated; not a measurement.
{"subject": "Diffusion of one Mn adatom on Au(111) under 1.5% of biaxial compression", "series": ["Adatoms on Au(111) under 1.5% of biaxial compression, in which the adatom changes", "Mn adatoms on Au(111), under strain, in which the biaxial strain changes"], "substrate": "The cell has Au₆₄ and one adatom, in 11.42 × 11.42 Å at 60°, and is 22.6 Å high. It was cut from the fcc crystal (a = 4.101 Å in r²SCAN+rVV10), with close-packed rows along x, and its lowest 32 atoms are held. The clean slab was relaxed in each semilocal method, also from one random shake, which found nothing lower by over 0.02 eV. No other reconstruction was tried, whatever the real face does.", "method": {"r²SCAN+rVV10": "Plane-wave PAW in the DFT code, with a cutoff of 510 eV (the middle of a smooth one), 3 × 3 k-points centred on Γ, Gaussian smearing of 0.15 eV extrapolated to zero, and a dipole correction. Spin is collinear, with a free moment. Each site and saddle is converged to 0.03 eV/Å on DFT's own forces, and each saddle's DFT curvature along its path is negative or nearly zero, unless a doubt says otherwise. Forces had an SCF tolerance of 1e-6 eV an atom, which is looser than the default. Each energy had the default, and the program's search for lower electronic states.", "PBEsol": "Converged in the same way at its own lattice constant (-0.4%), with a cutoff of 420 eV. Its points began at r²SCAN+rVV10's, and it had no search of its own for other sites or paths.", "RPBE": "Converged in the same way at its own lattice constant (+2.4%), with a cutoff of 420 eV. Its points began at r²SCAN+rVV10's, and it had no search of its own for other sites or paths.", "search": "The learned potential PET-OMat-S v1.0.0, corrected to this case's 21 r²SCAN+rVV10 points, proposed the structures. From 6 unlike places it found 2 sites and traced 1 path between sites, and 4 exchanges with one surface atom, of which DFT followed the lowest if it came within about 0.6 eV of the hops. Every energy here is DFT's, but which sites a saddle joins, and the stability of each point in other directions, rest on that corrected potential.", "left_out": "The energies have no zero-point or thermal part, and no spin–orbit coupling. The cell is neutral, and the surface has no defects but those named."}, "known_errors": ["No measurement on a strained, capped, alloyed or partly covered metal was compared. Against 87 measured barriers on flat faces, mostly of metals, r²SCAN+rVV10's median error is 26% (0.08 eV), more often too high than too low, which misses our mark of 20%. Between cases that share an adatom or a substrate and differ by over 0.1 eV, it has the right order in 169 of 186 pairs, with a mean error of 47% of the mean difference. The measurements have errors too, and those of different laboratories sometimes differ severalfold. On the 67 that all three have, the median errors are 25% in r²SCAN+rVV10, 26% in PBEsol and 19% in RPBE.", "Against 26 measured adsorption energies of metal atoms, nearly all on metals, r²SCAN+rVV10's median error is 26% (0.53 eV; always guessing the measured median gives 15%), and it binds too strongly in 21. That misses our mark of 10%.", "A harder search from other starts, begun on another potential, was made for 24 random cases of this sort. It changed none of 31 barriers by over 0.03 eV, and 2 more had a value in only one of the searches. Rearranged structures are only met by chance, and it met one over 0.1 eV below the usual search's lowest in 1 of those cases. In one its lowest site was 1.6 eV (20%) higher.", "In 15 random cases on flat metals, two more layers with a finer k-mesh and more vacuum changed barriers by a mean of 0.01 eV (2% of their mean size) and at most 0.03 eV, and adsorption energies by a mean of 0.04 eV (1% or less of their mean size) and at most 0.14 eV. In 1 case the larger cell gave no barrier. In one more the two cells' lowest sites were unlike structures, 2.8 eV apart.", "In 11 random cases on flat metals, a wider cell changed barriers by a mean of 0.01 eV (3% of their mean size) and at most 0.07 eV, and adsorption energies by a mean of 0.04 eV (1% of their mean size) and at most 0.11 eV. In one more the two cells' lowest sites were unlike structures, 1.1 eV apart."], "meanings": "An adsorption energy is from the clean slab and the free atom, and is negative where the atom binds. A barrier for hopping is the highest saddle on the lowest route that was found from the adatom's lowest site to a copy of it, less that site's energy. A structure counts as rearranged, and not as a site, if an atom of the slab has left its place, or if the adatom lies over 2 Å below where it would touch the slab from above (by covalent radii). In an exchange the adatom takes a surface atom's place, and that atom becomes the adatom. Its barrier also counts from the lowest site.", "energies_eV": {"barrier for hopping, in the easiest direction": {"r²SCAN+rVV10": 0.072, "PBEsol": 0.082, "RPBE": 0.048}, "barrier for exchange with a surface atom": {"r²SCAN+rVV10": 0.639, "PBEsol": 0.769, "RPBE": 0.304}, "adsorption energy": {"r²SCAN+rVV10": -2.795, "PBEsol": -2.945, "RPBE": -2.115}}, "agreement_between_methods": ["The barrier for hopping spans 0.034 eV among these 3 methods, or 50% of their mean size.", "The adsorption energy spans 0.830 eV among these 3 methods, or 32% of their mean size.", "Of the easiest hop and exchange, the easiest hop is lower in r²SCAN+rVV10, PBEsol and RPBE.", "They agree on the sign of each energy that more than one of them gives."], "rates_per_second": {"about": "At 25, 100, 250 and 400 °C, for crossing one copy of that saddle from the site that its barrier counts from, by transition-state theory with no tunnelling or recrossing. Every method takes r²SCAN+rVV10's prefactors, which treat the adatom alone, on a held slab, as a quantum harmonic oscillator. The prefactors haven't been checked against measurements, and an error of 0.1 eV in a barrier changes a rate 49-fold at 25 °C and 5.6-fold at 400 °C.", "hopping, in the easiest direction": {"prefactor": "2.3e12, 2.3e12, 2.3e12, 2.3e12 (from vibrations of 3.2, 3.2 and 5.6 THz at the site, and 4.3 and 5.7 THz across the saddle)", "note": "The barrier is under 3 kT from 25 °C in r²SCAN+rVV10 and RPBE, and from 100 °C in PBEsol. The motion is then no longer by separate hops, and the rate is only a scale.", "r²SCAN+rVV10": "1.4e11, 2.5e11, 4.7e11, 6.7e11", "PBEsol": "9.5e10, 1.8e11, 3.8e11, 5.6e11", "RPBE": "3.6e11, 5.2e11, 8.0e11, 1.0e12", "fastest_over_slowest": "3.8, 2.9, 2.1, 1.8"}, "exchange with a surface atom": {"prefactor": "2.3e12, 2.3e12, 2.3e12, 2.3e12 (assumed to be that for hopping in the easiest direction, so these rates may be tenfold off or more)", "r²SCAN+rVV10": "3.7e1, 5.4e3, 1.6e6, 3.8e7", "PBEsol": "2.3e-1, 9.5e1, 9.0e4, 4.0e6", "RPBE": "1.7e7, 1.8e8, 2.7e9, 1.2e10", "fastest_over_slowest": "7.2e7, 1.9e6, 3.0e4, 3.0e3"}}, "routes_in_r²SCAN+rVV10": {"barrier for hopping, in the easiest direction": "Routes of this height span the whole plane. On the corrected potential one of them has 2 moves, of 1.7 and 1.6 Å, and advances by (1.4, -2.5) Å.", "barrier for exchange with a surface atom": "On the corrected potential the Au atom that is pushed out ends 3.1 Å from where the adatom was."}, "sites_and_saddles_in_r²SCAN+rVV10": {"lowest site": {"place": "an fcc hollow (above no atom of the second layer)", "nearest_neighbours_A": "1 Au at 2.58, 2 Au at 2.59", "height_over_the_clean_slab's_outermost_atom_A": 1.97, "most_displaced_atom_of_the_slab": "Au, by 0.08 Å", "adatom's_Bader_charge_e": 0.85, "adatom's_Hirshfeld_moment_muB": 4.89, "cell's_moment_muB": 4.71, "change_in_the_work_function_eV": -0.7, "atoms_around_the_adatom_A": "Mn 0.00 0.00 0.00; Au -1.48 -0.86 -1.93; Au 0.01 1.72 -1.93; Au 1.49 -0.86 -1.93; Au -2.85 1.65 -1.93; Au 0.01 -3.30 -1.93; Au 2.86 1.65 -1.93"}, "saddle of the hop": {"energy_over_the_lowest_site_eV": 0.072, "place": "a bridge", "nearest_neighbours_A": "2 Au at 2.53, 1 Au at 2.91, 1 Au at 2.98", "height_over_the_clean_slab's_outermost_atom_A": 1.91, "most_displaced_atom_of_the_slab": "Au, by 0.20 Å", "adatom's_Bader_charge_e": 0.86, "adatom's_Hirshfeld_moment_muB": 4.88, "cell's_moment_muB": 4.72, "change_in_the_work_function_eV": -0.68, "adatom's_rough_share_of_the_motion_along_the_path": 0.94, "atoms_around_the_adatom_A": "Mn 0.00 0.00 0.00; Au 0.84 1.35 -1.97; Au -0.75 -1.40 -1.97; Au -2.03 1.17 -1.73; Au 2.10 -1.21 -1.73; Au -3.57 -1.27 -1.88; Au -0.69 3.73 -1.88"}, "saddle of the exchange": {"energy_over_the_lowest_site_eV": 0.639, "nearest_neighbours_A": "1 Au at 2.45, 1 Au at 2.55, 1 Au at 2.56", "height_over_the_clean_slab's_outermost_atom_A": 1.73, "most_displaced_atom_of_the_slab": "Au, by 1.93 Å, with its neighbours 1 Mn at 2.45, 1 Au at 2.66, 1 Au at 2.73 Å", "adatom's_Bader_charge_e": 0.96, "adatom's_Hirshfeld_moment_muB": 4.69, "cell's_moment_muB": 4.92, "change_in_the_work_function_eV": -0.4, "adatom's_rough_share_of_the_motion_along_the_path": 0.35, "atoms_around_the_adatom_A": "Mn 0.00 0.00 0.00; Au -2.01 -1.39 -0.11; Au 0.22 1.82 -1.77; Au 1.72 -0.69 -1.76; Au 0.12 -3.02 -1.62; Au -2.59 1.70 -1.68; Au 3.10 1.78 -1.73"}, "end of the exchange": {"nearest_neighbours_A": "1 Au at 2.56, 2 Au at 2.77, 2 Au at 2.81, 2 Au at 2.83, 1 Au at 2.85, 2 Au at 2.97", "height_over_the_clean_slab's_outermost_atom_A": -0.12, "most_displaced_atom_of_the_slab": "Au, by 2.42 Å, with its neighbours 1 Mn at 2.56, 2 Au at 2.72 Å", "place": "in the place of the atom that it pushed out", "adatom's_Bader_charge_e": 1.1, "adatom's_Hirshfeld_moment_muB": 4.28, "cell's_moment_muB": 4.24, "change_in_the_work_function_eV": -0.2, "atoms_around_the_adatom_A": "Mn 0.00 0.00 0.00; Au -1.26 -0.73 2.10; Au 1.35 2.41 0.14; Au 2.77 -0.04 0.14; Au -0.06 1.61 -2.30; Au 1.36 -0.86 -2.30; Au -1.48 2.41 0.14; Au 1.35 -2.49 0.14; Au -1.47 -0.85 -2.29; Au -2.97 -0.01 0.11; Au -1.49 -2.56 0.11; Au 2.79 1.61 -2.32; Au -2.91 1.61 -2.31; Au -0.06 -3.33 -2.31"}, "other site 1": {"energy_over_the_lowest_site_eV": 0.014, "place": "an hcp hollow (above an atom of the second layer)", "nearest_neighbours_A": "3 Au at 2.59", "height_over_the_clean_slab's_outermost_atom_A": 1.96, "most_displaced_atom_of_the_slab": "Au, by 0.08 Å", "adatom's_Bader_charge_e": 0.85, "adatom's_Hirshfeld_moment_muB": 4.89, "cell's_moment_muB": 4.69, "change_in_the_work_function_eV": -0.71, "atoms_around_the_adatom_A": "Mn 0.00 0.00 0.00; Au -1.49 0.86 -1.93; Au 0.00 -1.72 -1.93; Au 1.49 0.86 -1.93; Au 0.00 3.30 -1.92; Au -2.86 -1.65 -1.92; Au 2.86 -1.65 -1.92"}}, "clean_surface": {"work_function_eV": {"r²SCAN+rVV10": 5.19, "PBEsol": 5.24, "RPBE": 4.95}, "top_layer's_d_band_centre_from_the_Fermi_level_eV": {"r²SCAN+rVV10": {"Au": -3.74}}}, "free_atom": {"moment_muB": {"r²SCAN+rVV10": 5.0, "PBEsol": 5.0, "RPBE": 5.0}}, "run_times": ["r²SCAN+rVV10 relaxation of a bulk metal in the DFT code (1 atoms): 8 s on 8 vCPUs (AMD EPYC).", "r²SCAN+rVV10 relaxation of a clean slab (64 atoms): 371 s on 16 vCPUs (AMD EPYC).", "search for sites and paths on the learned potential PET-OMat-S v1.0.0 (65 atoms): 77 s on 8 vCPUs (AMD EPYC).", "r²SCAN+rVV10 single points that steer the search in the DFT code, 6 runs (65 atoms): 15 to 17 s each on one H100.", "search for sites and paths on the learned potential PET-OMat-S v1.0.0, corrected to the DFT points so far, 5 runs (65 atoms): 76 to 125 s each on 8 vCPUs (AMD EPYC, Intel Xeon).", "r²SCAN+rVV10 points that settle a minimum, and its search for lower states, in the DFT code, 4 runs (65 atoms): 27 to 35 s each on one H100.", "r²SCAN+rVV10 points that settle a saddle, and its search for lower states, in the DFT code, 3 runs (65 atoms): 45 to 60 s each on one H100.", "r²SCAN+rVV10 single point of a clean slab, with the search for lower states, in the DFT code (64 atoms): 26 s on one H100.", "r²SCAN+rVV10 states of a free atom in the DFT code (1 atoms): 39 s on 8 vCPUs (AMD EPYC).", "r²SCAN+rVV10 single points for the adatom's vibrations in the DFT code, 2 runs (65 atoms): 35 to 50 s each on one H100.", "PBEsol relaxation of a bulk metal in the DFT code (1 atoms): 7 s on 8 vCPUs (AMD EPYC).", "PBEsol relaxation of a clean slab, 2 runs (64 atoms): 19 to 300 s each on 16 vCPUs (AMD EPYC).", "PBEsol single point of a clean slab, with the search for lower states, in the DFT code (64 atoms): 300 s on 16 vCPUs (AMD EPYC).", "PBEsol states of a free atom in the DFT code (1 atoms): 10 s on 8 vCPUs (AMD EPYC).", "PBEsol points that settle a minimum, and its search for lower states, in the DFT code, 2 runs (65 atoms): 24 to 33 s each on one H100.", "PBEsol points that settle a saddle, and its search for lower states, in the DFT code, 2 runs (65 atoms): 27 to 32 s each on one H100.", "RPBE relaxation of a bulk metal in the DFT code (1 atoms): 7 s on 8 vCPUs (AMD EPYC).", "RPBE relaxation of a clean slab, 2 runs (64 atoms): 24 to 245 s each on 16 vCPUs (AMD EPYC).", "RPBE single point of a clean slab, with the search for lower states, in the DFT code (64 atoms): 828 s on 16 vCPUs (Intel Xeon).", "RPBE states of a free atom in the DFT code (1 atoms): 13 s on 8 vCPUs (AMD EPYC).", "RPBE points that settle a minimum, and its search for lower states, in the DFT code, 2 runs (65 atoms): 36 to 39 s each on one H100.", "RPBE points that settle a saddle, and its search for lower states, in the DFT code, 2 runs (65 atoms): 32 to 40 s each on one H100."]}